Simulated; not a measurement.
{"formula": "MgHfO3", "space_group": "R-3", "property": "Seebeck coefficient against doping and temperature", "of": {"carriers": "holes"}, "method": {"name": "Boltzmann equation at a constant relaxation time, on r²SCAN's bands with spin–orbit coupling", "program": "The DFT code and BoltzTraP2 26.3.1", "known_error": "In our only tests with gaps over 1 eV in r²SCAN, on three oxides and TiCoSb, whose gaps reach 2.2 eV, it fell short of all 14 measured coefficients, typically by a third."}, "notes": ["BoltzTraP2 interpolated the bands from 280 k-points that symmetry leaves distinct, and misses further points near the edges by about 1 meV.", "Each mass is that of one parabolic band with as many holes and the same conductivity or Seebeck coefficient.", "The values without an axis are for grains of all orientations side by side.", "While one sign of carrier conducts, the coefficient depends on how the relaxation time changes with energy, and not on its length. The second set of values has scattering in proportion to the density of states, which in doped crystals missed measurements by more, nearly always falling short, and sometimes had the wrong sign.", "Doping only moves the Fermi level in the static crystal's bands, which is crude at 10²¹ per cm³. Phonon drag and polarons are left out, and whether the crystal can be so doped or so heated isn't calculated.", "The remaining notes are on the crystal's structure and ground state.", "The gap in r²SCAN is typically 20 to 30% too narrow, by our tests."], "caution": "Some of these results are doubtful; see the notes after them.", "structure": {"cell": {"a": 5.303, "c": 14.121}, "sites": [["Mg", "6c", 0, 0, 0.145], ["Hf", "6c", 0, 0, 0.3564], ["O", "18f", 0.0057, 0.3028, 0.2513]], "relaxed_in": "r²SCAN", "starting_structure": "a calculated one from the Alexandria database"}, "values": {"net_doping_per_cm3": [1e+18, 1e+19, 1e+20, 1e+21], "seebeck_coefficient_microvolt_per_K": {"300 K": [836, 637, 439, 240], "600 K": [879, 680, 482, 283], "900 K": [906, 708, 510, 311]}, "seebeck_coefficient_with_scattering_by_density_of_states_microvolt_per_K": {"300 K": [805, 607, 410, 219], "600 K": [877, 679, 480, 283], "900 K": [911, 713, 514, 316]}, "seebeck_coefficient_by_axis_microvolt_per_K": {"a": {"300 K": [834, 636, 438, 239], "600 K": [878, 680, 481, 282], "900 K": [907, 709, 510, 312]}, "c": {"300 K": [838, 639, 441, 242], "600 K": [880, 681, 483, 283], "900 K": [905, 707, 509, 310]}}, "conductivity_over_relaxation_time_1e18_per_ohm_m_s": {"300 K": [0.0058, 0.058, 0.57, 5.5], "600 K": [0.0038, 0.038, 0.38, 3.7], "900 K": [0.0029, 0.029, 0.29, 2.8]}, "conductivity_over_relaxation_time_by_axis_1e18_per_ohm_m_s": {"a": {"300 K": [0.0053, 0.053, 0.53, 5.1], "600 K": [0.0035, 0.035, 0.35, 3.4], "900 K": [0.0027, 0.027, 0.27, 2.6]}, "c": {"300 K": [0.0066, 0.066, 0.66, 6.3], "600 K": [0.0045, 0.045, 0.45, 4.3], "900 K": [0.0034, 0.034, 0.34, 3.3]}}, "fermi_level_below_the_valence_band_top_eV": {"300 K": [-0.2, -0.14, -0.08, -0.02], "600 K": [-0.45, -0.33, -0.21, -0.09], "900 K": [-0.71, -0.53, -0.35, -0.17]}, "conductivity_mass_in_electron_masses": {"300 K": [4.9, 4.9, 4.9, 5.1], "600 K": [7.3, 7.3, 7.4, 7.6], "900 K": [9.6, 9.6, 9.7, 9.9]}, "seebeck_mass_in_electron_masses": {"300 K": [14, 14, 14, 14], "600 K": [9.9, 9.9, 9.8, 9.5], "900 K": [8.1, 8.2, 8.1, 8.0]}, "highest_power_factor_over_relaxation_time_1e10_W_per_m_K2_s": {"300 K": 32, "600 K": 30, "900 K": 27}, "doping_at_that_power_factor_per_cm3": {"300 K": 1e+21, "600 K": 1e+21, "900 K": 1e+21}, "seebeck_coefficient_at_that_power_factor_microvolt_per_K": {"300 K": 240, "600 K": 283, "900 K": 311}, "gap_of_these_bands_eV": 5.6}, "ground_state": {"method": "r²SCAN", "program": "dft", "energy_above_hull_meV_per_atom": 56, "magnetic_order": "none"}, "notes_on_the_results": {"notes": ["The bands have a gap of 5.60 eV, against a gap of 5.62 eV without spin–orbit coupling.", "Within 0.3 eV of their top, the valence bands have maxima at a point near k = (0.3, 0.23, 0.36) (6 valleys), at Γ (one valley, shared by 2 bands, 0.01 eV lower), at Γ (one valley, 0.09 eV lower) and at a point near k = (0.63, −0.43, 0.31) (6 valleys, 0.27 eV lower). Here k is in the reciprocal axes of the conventional cell. Valleys with a barrier of under 15 meV between them count as one.", "The highest power factor is sought among the dopings of 10¹⁷ to 10²¹ per cm³ that give the coefficient the carriers' own sign, and leave the Fermi level within 0.5 eV of the gap. At 300, 600 and 900 K it is still rising at one of those limits.", "The remaining notes are on the crystal's structure and ground state.", "Another structure of this formula, one from Alexandria in space group R3c, lies 24 meV per atom below the crystal."]}, "run_times": {"this_property": ["r²SCAN+SOC single point with band energies, 2 runs (10 atoms, 98 k-points): 8 s (bands at 60 k-points) and 25 s (bands at 252 k-points) on 16 vCPUs (AMD EPYC).", "BoltzTraP2, band interpolation and Boltzmann transport (10 atoms, 11 bands, 280 irreducible k-points): 8 s on 4 vCPUs (AMD EPYC).", "BoltzTraP2, band interpolation and search for valleys (10 atoms, 11 bands, 280 irreducible k-points): 3 s on 4 vCPUs (AMD EPYC).", "Together these used 9.5 vCPU-minutes."]}}